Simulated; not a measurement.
{"formula": "Sc3Ni", "space_group": "Pnma", "property": "plasma frequency and Fermi velocity", "method": {"name": "r²SCAN", "program": "The DFT code and BoltzTraP2 26.3.1", "known_error": "In our tests on 28 metals, its plasma frequencies missed the measured ones by 13% in the median and were mostly too high, most of all in the magnets Fe and FeSn, at 1.7 and 2.6 times the measured."}, "notes": ["BoltzTraP2 interpolated the bands from 752 irreducible k-points. The sums over the Fermi surface are at 300 K, without spin–orbit coupling. The plasma frequency is Drude's, unscreened. All electrons are taken to have one mean free path λ, which isn't calculated. Correlations that make electrons heavier are left out."], "values": {"plasma_frequency_eV": 1.97, "rms_fermi_velocity_1e5_m_per_s": 1.68, "resistivity_times_mean_free_path_1e-16_ohm_m2": 22.9, "lowest_plasma_frequency_eV": 1.73, "highest_plasma_frequency_eV": 2.11, "resistivity_times_mean_free_path_along_best_axis_1e-16_ohm_m2": 20.1, "resistivity_times_mean_free_path_along_worst_axis_1e-16_ohm_m2": 27.5}, "structure": {"cell": {"a": 6.279, "b": 8.861, "c": 5.899}, "sites": [["Sc", "4c", 0.0326, 0.25, 0.122], ["Sc", "8d", 0.183, 0.0614, 0.6881], ["Ni", "4c", 0.4069, 0.25, 0.9626]], "relaxed_in": "r²SCAN", "starting_structure": "a calculated one from the Alexandria database"}, "ground_state": {"method": "r²SCAN", "program": "dft", "energy_above_hull_meV_per_atom": 0, "magnetic_order": "none"}, "notes_on_the_results": {"notes": ["The plasma frequency is 2.11 eV along c, 2.05 along a and 1.73 along b, with a root mean square of 1.97. On their own k-mesh, these sums have 1.08 states per eV and atom at the Fermi level.", "The resistivity times λ is 20.1 × 10⁻¹⁶ Ω m² along a, 22.4 along c and 27.5 along b, with a harmonic mean of 22.9."]}, "run_times": {"this_property": ["r²SCAN single point with band energies, 7 runs (16 atoms, 150 k-points): from 13 s (bands at 54 k-points) to 54 s (bands at 752 k-points) on 16 vCPUs (AMD EPYC), summing to 3.8 min.", "BoltzTraP2, band interpolation and Boltzmann transport, 4 runs (16 atoms, 11 bands): from 3 s (54 irreducible k-points) to 6 s (752 irreducible k-points) on 4 vCPUs (AMD EPYC), summing to 15 s.", "Together these used 62 vCPU-minutes."]}}